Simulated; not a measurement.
{"formula": "K", "space_group": "Im-3m", "property": "relaxed structure and formation energy", "method": {"name": "r²SCAN", "program": "dft", "known_error": "On elements in our tests, it missed measured volumes by 1.5% on average. Its competing phases and elements may have used one too. Put on one zero, their energies agreed within 0.13 meV per atom in nine of ten, but about one magnetic run in fifty ended in another state."}, "notes": ["A learned potential took the relaxation's first steps, and DFT finished it. No distortion of lower symmetry was looked for, except any that an order of spins or orbitals brings, so the crystal may be unstable against one.", "The hull is built from a list of measured and predicted phases of these elements, in the same method. Most of those were relaxed by a learned potential and then loosely by DFT, which in a few left the potential's cell as it was.", "The states at the Fermi level are averaged over about 0.1 eV.", "The formation energy is relative to bcc K."], "caution": "Some of these results are doubtful; see the notes after them.", "values": {"formation_energy_eV_per_atom": 0.0, "energy_above_hull_meV_per_atom": 0, "cohesive_energy_eV_per_atom": 0.85, "band_gap_eV": 0.0, "states_at_fermi_level_per_eV_per_atom": 0.72, "unenhanced_sommerfeld_coefficient_mJ_per_K2_per_mol_of_atoms": 1.7, "density_g_per_cm3": 0.85, "volume_Å3_per_atom": 76.39, "magnetic_order": "none", "dimensions_of_bonding": 3, "is_polar": false, "nearest_neighbours_Å": {"K–K": 4.63}, "neighbours": {"K": "8 K at 4.63 Å [cube]"}}, "measured": ["Measured at 78 K: a = 5.247 Å (Barrett, Acta Crystallographica, 1956; COD 9011007). The relaxed volume is 5.8% larger.", "The measured cohesive energy is 0.94 eV per atom, with the zero-point energy taken out (quoted by Jana and Śmiga, arXiv:2611.38481, 2026).", "The measured bulk modulus is 3.4 GPa, from single-crystal elastic constants (assessed by Chen and Sundman, Acta Materialia, 2001).", "The measured isotropic shear modulus is 0.9 GPa, a Voigt–Reuss–Hill average, from single-crystal elastic constants (assessed by Chen and Sundman, Acta Materialia, 2001).", "The measured isotropic Poisson's ratio is 0.381, a Voigt–Reuss–Hill average, from single-crystal elastic constants (assessed by Chen and Sundman, Acta Materialia, 2001).", "The measured Debye temperature is 91 K (quoted by Chen and Sundman, Acta Materialia, 2001).", "The measured melting point is 336 K (quoted by Piernas-Muñoz and Zarrabeitia, Materials, 2025).", "The measured heat capacity is 29.6 J/(K·mol of atoms), at 298.15 K, from a thermochemical table (quoted by the CRC Handbook of Chemistry and Physics, 2000).", "The measured standard entropy is 64.7 J/(K·mol of atoms), at 298.15 K, from a thermochemical table (quoted by the CRC Handbook of Chemistry and Physics, 2000).", "The measured linear thermal expansion is 83 × 10⁻⁶/K, at room temperature (quoted on the web site tf.uni-kiel.de).", "The measured Grüneisen parameter is 1.24, at 295 K, from piston-displacement equations of state (Anderson and Swenson, Physical Review B, 1983).", "The measured resistivity is 7.2 μΩ cm, at 293 K (quoted by Wikipedia).", "The measured Sommerfeld coefficient is 2.08 mJ/K² per mole of formula units, from the heat capacity (quoted by Wikipedia).", "The measured work function is 2.31 eV, at 293 K, from the photoelectric threshold, on a thick film (van Oirschot, thesis, 1970).", "The measured elastic constants are C₁₂ = 3.2 GPa and C₄₄ = 1.9 GPa (quoted by Chen and Sundman, Acta Materialia, 2001).", "The measured elastic constant C₁₁ is 3.7 GPa, at 300 K (quoted by Choudhary et al., arXiv:1804.01033, 2018).", "Another published value of the elastic constant C₁₁ is 4.16 GPa, at 4 to 6 K (quoted by Choudhary et al., arXiv:1804.01033, 2018).", "A measured cohesive energy includes spin–orbit coupling, which usually lowers it, and which matters only with heavier elements. Zero-point motion, which a calculated one leaves out, lowers it too, unless that has been taken out.", "Measured: Sommerfeld coefficient 2 mJ/(K²·mol of atoms) (low temperature, low-temperature heat capacity).", "Measured: Sommerfeld coefficient 2.1 mJ/(K²·mol of atoms) (bcc).", "Measured: band gap 0 eV (bcc, a metal, no gap).", "Measured: cohesive energy 0.933 eV per atom.", "Measured: cohesive energy 0.934 eV per atom (0 K).", "Measured: cohesive energy 89 kJ/mol, or 0.922 eV per atom.", "Measured: density 0.862 g/cm³ (at STP).", "Measured: density 0.86 g/cm³ (bcc).", "Measured: volume 71.77 Å³/atom (66 K, diffraction).", "Measured: volume 72.23 Å³/atom (78 K, diffraction)."], "structure": {"cell": {"a": 5.346}, "sites": [["K", "2a", 0, 0, 0]], "relaxed_in": "r²SCAN", "before_relaxation": {"source": "a measured one from the Crystallography Open Database", "space_group": "Im-3m", "cell": {"a": 5.247}, "sites": [["K", "2a", 0, 0, 0]]}}, "notes_on_the_results": {"notes": ["Its volume ends 6% larger than in the measured structure from which it began, which is beyond the usual error.", "Another structure of this formula, one from the Materials Project in space group Fm-3m, is level with the crystal, and has nearly the same volume.", "The relaxed crystal is itself among the listed phases, one from the Materials Project, and the Materials Project or the COD lists a sample in its space group.", "No moments survive from a start with parallel spins. The first, coarse run had moments, which died in the relaxation."]}, "run_times": {"relaxation_and_ground_state": ["r²SCAN single point (1 atom, 5×5×5 k-mesh, spin-polarised): 3 s on 4 vCPUs (AMD EPYC).", "r²SCAN relaxation, 3 runs (1 atom): from 4 s (14×14×14 k-mesh, 2 steps) to 5 s (11×11×11 k-mesh, spin-polarised, 5 steps) on 4 vCPUs (AMD EPYC), summing to 14 s.", "r²SCAN single point with band energies (1 atom, 9×9×9 k-mesh, bands at 107 k-points): 4 s on 4 vCPUs (AMD EPYC).", "Together these used 84 vCPU-seconds."]}}